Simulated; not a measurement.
{"formula": "Rh2Cu2Zn3", "space_group": "R-3m", "property": "optical response and colour of a metal", "method": {"name": "r²SCAN", "program": "dft", "known_error": "In our tests on 21 metals, its reflectance near 633 nm missed the measured one by 4 percentage points in the median, but by 19 to 28 in copper, TiN and AuAl₂, and in an earlier test by 38 in VN."}, "notes": ["The spectrum is that of independent particles, without local fields or spin–orbit coupling. The free electrons' damping isn't calculated, but taken as 0.1 eV. The transitions between bands are smeared by 0.1 eV, and their lifetimes, which would smooth peaks and dips, are left out.", "A reflectance is a flat surface's at normal incidence, and the colour is that of its mirror reflection in daylight. They and ε are means over polarisations. The film is free-standing and has that mean ε, and the sunlight is AM1.5G. The sphere is far smaller than the wavelength, and a value for a range is a mean over photon energy.", "r²SCAN puts the filled d bands of Cu too high, so any transitions from them begin too low, in a true metal by some tenths of an eV.", "The lowest plasmon is taken as the first energy at which ε₁ rises through zero with an ε₂ under 2, or under 5 if that zero is sharp. The strongest peak of energy loss can lie far higher. Over 8 eV ε₁ often grazes zero, so the plasmon can be many eV wide, and another zero could have counted. Its energy hasn't been tested against measurement."], "values": {"unscreened_plasma_energy_of_free_electrons_eV": 5.27, "least_unscreened_plasma_energy_over_polarisations_eV": 4.36, "polarisation_of_plasmon_and_onset": "across c", "lowest_plasmon_eV": 13.53, "interband_onset_eV": null, "reflectance_percent": {"450 nm": 52, "550 nm": 57, "633 nm": 57, "650 nm": 57}, "permittivity_at_633_nm": {"ε1": -4.5, "ε2": 17}, "interband_ε2": {"0.5 eV": 76, "0.75 eV": 46, "1 eV": 29, "1.25 eV": 19, "1.5 eV": 17, "2 eV": 17, "3 eV": 9.8, "5 eV": 7.2}, "plasmonic_quality_−ε1/ε2_at_633_nm": 0.27, "colour_CIELAB": {"L*": 80, "a*": -1, "b*": 4, "C*": 4}, "sunlight_absorbed_by_an_opaque_piece_percent": 36, "daylight_through_a_10_nm_film_percent": 28, "width_of_hyperbolic_range_eV": 0.0, "absorption_of_a_small_sphere_in_water_um2_per_um3": {"400 to 700 nm": 21, "700 to 1350 nm": 5.7}, "mean_interband_ε2_from_800_to_2500_nm": 33}, "structure": {"cell": {"a": 4.15, "c": 18.154}, "sites": [["Rh", "6c", 0, 0, 0.2843], ["Cu", "6c", 0, 0, 0.14], ["Zn", "3a", 0, 0, 0], ["Zn", "6c", 0, 0, 0.4295]], "relaxed_in": "r²SCAN", "starting_structure": "a calculated one from the Alexandria database"}, "ground_state": {"method": "r²SCAN", "program": "dft", "energy_above_hull_meV_per_atom": 89, "magnetic_order": "none"}, "notes_on_the_results": {"notes": ["The free electrons' plasma energy is 5.27 eV (5.7 across c and 4.4 along c). The plasmon is given for light polarised across c, where the crystal conducts best. That polarisation's ε₁ first rises through zero at 4.32 eV, but with an ε₂ of 6.6 that is too damped to count as a plasmon. The lowest zero that is sharp, or has little loss, is the plasmon at 13.53 eV.", "Up to 8 eV, the mean ε₂ of the transitions between bands has a local peak of 8.1 at 5.2 eV. For light polarised across c, the ε₂ of the transitions between bands is already over 1 at 0.3 eV, the lowest energy that is looked at, so no onset is given. A clear window, in which it stays under 1 just above the plasmon, is looked for only where the plasmon lies under 5 eV.", "The absorption of a small sphere of it in water has no strong, clear peak between 0.5 and 5 eV, but rises to 51 μm² per μm³ by 5 eV. The sphere's plasmon needs ε₁ near −3.5 and a small ε₂.", "From 3.44 eV to 4.31 eV, ε₁ is negative for one polarisation and positive for another, and that is the widest of several such stretches. But to count as hyperbolic it has to be larger in size than ε₂ in both, and no such range is 0.05 eV wide. Within that stretch it comes nearest at 4.01 eV, where ε is −0.79 + 6.8i across c and 0.73 + 6.2i along c."]}, "run_times": {"this_property": ["r²SCAN single point with independent-particle optics (7 atoms, 864 k-points, 96 bands, k·p interpolation between the k-points): 68 s on 4 vCPUs (AMD EPYC)."]}}